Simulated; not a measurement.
{"formula": "Mg2Rh5SnB2", "space_group": "P4/mbm", "property": "electric field gradients and quadrupole couplings", "method": {"name": "r²SCAN", "program": "dft", "known_error": "In our tests on 74 crystals, 83 quadrupole couplings of various elements lay typically 10% from the measured ones, and within 25% four times in five, though small ones can be far off."}, "notes": ["The gradients are for atoms at rest. Vzz is the tensor's principal value of largest size. A coupling is the size of eQVzz/h, for the isotope's tabulated quadrupole moment Q (Stone, IAEA, INDC(NDS)-0833, 2021). A site's number counts its element's sites in the structure's order.", "Spin–orbit coupling is left out, which can move the gradients at and beside Sn. In our tests it moved some heavy elements' by next to nothing, and Bi's in Bi₂Se₃ by over half."], "caution": "Some of these results are doubtful; see the notes after them.", "values": {"sites": {"Mg": {"Vzz_1e21_V_per_m2": 0.45, "asymmetry": 0.32, "isotope": "25Mg", "quadrupole_coupling_size_MHz": 2.17, "highest_NQR_line_MHz": 0.638}, "Rh1": {"Vzz_1e21_V_per_m2": -4.09, "asymmetry": 0.54}, "Rh2": {"Vzz_1e21_V_per_m2": 0.79, "asymmetry": 0.3}, "Sn": {"Vzz_1e21_V_per_m2": 13.2, "asymmetry": 0.0}, "B": {"Vzz_1e21_V_per_m2": 0.29, "asymmetry": 0.36, "Vzz_axis": "at right angles to c", "isotope": "11B", "quadrupole_coupling_size_MHz": 0.285, "highest_NQR_line_MHz": 0.146}}}, "structure": {"cell": {"a": 9.529, "c": 2.963}, "sites": [["Mg", "4g", 0.1756, 0.6756, 0], ["Rh", "2c", 0, 0.5, 0.5], ["Rh", "8j", 0.0723, 0.2223, 0.5], ["Sn", "2a", 0, 0, 0], ["B", "4g", 0.378, 0.878, 0]], "relaxed_in": "r²SCAN", "starting_structure": "a calculated one from the Alexandria database"}, "ground_state": {"method": "r²SCAN", "program": "dft", "energy_above_hull_meV_per_atom": 0, "magnetic_order": "none"}, "notes_on_the_results": {"notes": ["By Löwdin's projections, B's p orbital along the axis of Vzz holds 0.88 electrons, and the two across it 0.87 each on average. These counts move charge from anions to cations, so they compare only between sites with like neighbours, and to about 0.03 electron. In our tests an imbalance of under 0.2 electron followed the gradient poorly.", "At Mg, Rh1, Rh2 and Sn, a coarser mesh of k-points may change the gradient by up to a quarter, or by 0.04 × 10²¹ V/m² where it is small."]}, "run_times": {"this_property": ["r²SCAN single point with electric field gradients, 2 runs (20 atoms): 15 s (324 k-points) and 23 s (700 k-points) on 16 vCPUs (AMD EPYC).", "r²SCAN single point (20 atoms, 324 k-points): 18 s on 16 vCPUs (AMD EPYC).", "Together these used 15 vCPU-minutes."]}}